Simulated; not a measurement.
{"formula": "CaTa4N6", "space_group": "Cmcm", "property": "Bader charges", "method": {"name": "r²SCAN, with Bader's analysis of the density", "program": "our DFT code", "known_error": "In our tests on over 100 crystals, our DFT code's and VASP's mean charges of an element differed by 0.01 e in the median, and by about 0.3 e at most, in perchlorates, where our DFT code's match a calculation with all the electrons."}, "notes": ["Sites are numbered by element in the order of the structure's list, and are given only where an element's atoms differ by 0.05 e or more.", "A Bader charge is not an oxidation state: in a salt it's usually smaller, and in an alloy it also counts how the atoms share the space.", "Our own script averages the atoms' charges, and gives any maximum of the density on a bond between two like atoms of a non-metal or metalloid to those atoms.", "Electrons between the atoms, as in an electride, count as an atom's unless the density has a maximum there.", "The values leave out spin–orbit coupling."], "structure": {"cell": {"a": 3.066, "b": 10.255, "c": 15.952}, "sites": [["Ca", "4c", 0, 0.153, 0.25], ["Ta", "8f", 0, 0.1029, 0.635], ["Ta", "8f", 0, 0.3566, 0.5427], ["N", "4a", 0, 0, 0], ["N", "4c", 0, 0.8358, 0.25], ["N", "8f", 0, 0.2695, 0.0914], ["N", "8f", 0, 0.4649, 0.6528]], "relaxed_in": "r²SCAN", "starting_structure": "a calculated one from the Alexandria database"}, "values": {"mean_charges_e": {"Ca": 1.5, "Ta": 2.26, "N": -1.76}, "charges_of_unlike_sites_e": {"Ta1": 2.45, "Ta2": 2.07, "N1": -1.86, "N2": -1.58, "N3": -1.85, "N4": -1.7}, "mean_basin_volumes_Å3": {"Ca": 11.0, "Ta": 10.5, "N": 12.1}}, "ground_state": {"method": "r²SCAN", "program": "our DFT code", "energy_above_hull_meV_per_atom": 59, "magnetic_order": "none"}, "run_times": {"this_property": ["Our DFT code, r²SCAN single point with Bader charges (22 atoms, 384 k-points): 36 s on 16 vCPUs (Intel Xeon)."]}}